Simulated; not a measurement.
{"formula": "Ca2GaN", "space_group": "Cmcm", "property": "plasma frequency and Fermi velocity", "method": {"name": "r²SCAN", "program": "The DFT code and BoltzTraP2 26.3.1", "known_error": "In our tests on 28 metals, its plasma frequencies missed the measured ones by 13% in the median and were mostly too high, most of all in the magnets Fe and FeSn, at 1.7 and 2.6 times the measured."}, "notes": ["BoltzTraP2 interpolated the bands from 600 irreducible k-points. The sums over the Fermi surface are at 300 K, without spin–orbit coupling. The plasma frequency is Drude's, unscreened. All electrons are taken to have one mean free path λ, which isn't calculated. Correlations that make electrons heavier are left out."], "structure": {"cell": {"a": 3.495, "b": 19.586, "c": 4.751}, "sites": [["Ca", "4c", 0, 0.1142, 0.25], ["Ca", "4c", 0, 0.2819, 0.25], ["Ga", "4c", 0, 0.4686, 0.25], ["N", "4c", 0, 0.6957, 0.25]], "relaxed_in": "r²SCAN", "starting_structure": "a calculated one, made by putting other elements into a structure from the Materials Project or the Crystallography Open Database and relaxing it with the learned potential PET-OMat"}, "values": {"plasma_frequency_eV": 2.66, "rms_fermi_velocity_1e5_m_per_s": 4.14, "resistivity_times_mean_free_path_1e-16_ohm_m2": 32.5, "lowest_plasma_frequency_eV": 1.06, "highest_plasma_frequency_eV": 3.53, "resistivity_times_mean_free_path_along_best_axis_1e-16_ohm_m2": 21.0, "resistivity_times_mean_free_path_along_worst_axis_1e-16_ohm_m2": 119}, "ground_state": {"method": "r²SCAN", "program": "dft", "energy_above_hull_meV_per_atom": 56, "magnetic_order": "none"}, "notes_on_the_results": {"notes": ["The plasma frequency is 3.53 eV along a, 2.75 along c and 1.06 along b, with a root mean square of 2.66. On their own k-mesh, these sums have 0.32 states per eV and atom at the Fermi level.", "The resistivity times λ is 21.0 × 10⁻¹⁶ Ω m² along a, 27.6 along c and 119 along b, with a harmonic mean of 32.5."]}, "run_times": {"this_property": ["r²SCAN single point with band energies (8 atoms, 336 k-points, bands at 96 k-points): 16 s on 4 vCPUs (AMD EPYC).", "r²SCAN single point with band energies, 4 runs (8 atoms, 336 k-points): from 8 s (bands at 239 k-points) to 11 s (bands at 320 k-points) on 16 vCPUs (AMD EPYC), summing to 39 s.", "BoltzTraP2, band interpolation and Boltzmann transport, 3 runs (8 atoms, 4 bands): from 3 s (96 irreducible k-points) to 4 s (600 irreducible k-points) on 4 vCPUs (Intel Xeon), summing to 11 s.", "Together these used 12 vCPU-minutes."]}}